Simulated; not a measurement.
{"subject": "A step of wet etching: the Si–N bond of Si(NH₂)₃–NHSiH₃, attacked in water by HCl, with 3 further water molecules", "context": "The cluster is a free molecule that stands for one site of silicon nitride, with no lattice to hold it. The etchant is met in hydrochloric acid and the SC-2 clean. Clusters and etchants are crossed systematically, so this needn't be a workable etch, and one step's rate isn't a film's etch rate.", "cluster_smiles": "N[Si:1](N)(N)[NH:2][SiH3]", "etchant_smiles": "[ClH:3]", "numbered_atoms": "1 is the centre, 2 leaves it, and 3 or an atom like it attacks. Protons on N, O, S and halogens are free to move, so the names are of the starting forms.", "total_charge": 0, "method": {"search": "A learned potential (OrbMol-v2), with a correction for the solvent that we fitted to DFT, searched at random for the complexes, intermediates and saddles, with protons passing directly or by way of the other molecules. It kept only paths on which the named etchant breaks the named bond, though a water may bind the centre too, and which leave the cluster's other bonds whole. So an attack by another of the molecules, on another bond or on a capping group may be faster. Most of that search ran on a quicker network that we taught to copy the potential, which then refined the lowest. All structures are closed shells, so no path by way of radicals, or of the solid's own electrons and holes, was searched.", "structures_and_vibrations": "B3LYP-D4 in PySCF, in a C-PCM continuum of water with SMD's radii (but at least 2 Å for metals), then converged the lowest candidates, followed each saddle downhill to both its ends by relaxations in short steps, and gave the vibrations, by differences of its forces. Its basis is def2-SVP on H to F, and def2-TZVP on heavier atoms without the main groups' f functions, with diffuse functions on N, chalcogens and halogens. Every structure, vibration and energy here is from DFT or beyond. ", "energies": "Final energies are single points by PySCF, in the def2-TZVPD basis with density fitting, in SMD's continuum of water at 25 °C, with SMD18's radii for Br and I and at least 2 Å for each metal. Elements past Kr have def2's scalar-relativistic core potentials, and there is no other relativity, no spin–orbit coupling and no counterpoise correction. The second continuum is C-PCM, with 1.2 times the van der Waals radii (1.32 Å for H, and at least 2.4 Å for metals) and no surface tensions. The values in a vacuum are on the same structures. There most ions with two or more negative charges don't bind their last electrons, which only the basis holds in. CCSD(T) is a composite estimate of its basis limit in a vacuum, with ωB97M-V's solvation energy added: Hartree–Fock in quadruple zeta, MP2's correlation extrapolated from triple and quadruple zeta (both by PySCF), and Psi4's DLPNO-CCSD(T) less its local MP2 in triple zeta, with its normal cut-offs, but for a tight one on pairs and looser ones on triples. The bases are jun-cc-pV(n+d)Z for H, B to F and Al to Cl, cc-pwCVnZ for the d block, and aug-cc-pwCVnZ less its highest diffuse shell for the heavier p block, with core potentials from Cu on. The d block's outer cores and the heavier p block's d shells are correlated, and other cores are frozen. On 14 small reactions of ours, the local approximation was 0.014 eV (0.6% of their mean size) from canonical CCSD(T) on average, and at most 0.04 eV (3%), and bound every complex a little too weakly.", "charges_and_bond_orders": "Charges, Wiberg's bond orders (both in intrinsic atomic orbitals) and frontier levels are ωB97M-V's in SMD. Atoms are numbered by their lines in that point's own structure, and angles are in degrees.", "free_energies": "A free energy adds to each method's energy the zero-point and thermal terms of a rigid rotor and harmonic oscillator, with Grimme's free-rotor entropy for soft modes, at 1 mol/L. Each state is the lowest arrangement that was found for it, with no symmetry number or entropy of conformers, so values are for one bond. Changes of conformer and of hydrogen bonds, the moves of protons away from an intermediate's centre or within the reactants' and products' complexes, and a metal's uptake of water are all taken to be fast.", "barriers_and_rates": "The barrier is the largest rise in free energy along the path, from the separate reactants, their complex, or any intermediate that is reached before that rise's top. B3LYP-D4, with estimated thermal terms, judges which minima off the path are so reached. But where such a minimum seemed deep enough to raise the barrier, and its way in lay within about 30 kJ/mol of that top, ωB97M-V at 25 °C settles it for all methods. Every method's barrier is along the path that is lowest by ωB97M-V, which needn't be its own lowest. Rates are Eyring's, with no tunnelling or recrossing. The continuum is that of pure water at 25 °C at every temperature, which is a rough stand-in for a hot or concentrated bath, and its own entropy is counted in the energy. Bringing molecules together costs a gas's entropy here, so a barrier from the separate reactants probably grows too fast with temperature, by roughly 15 kJ/mol in 100 K, and these rates give no reliable activation energy."}, "known_errors": "These calculations missed their check against measurements, in every method. On 31 measured rates of molecules in water, ωB97M-V's barriers are 13 kJ/mol (17%) off on average, which is over a hundredfold in rate. It orders 49 of 53 clearly different pairs of molecules' rates rightly, but its differences are about as far off as the measured ones are large. Against 19 etch rates of Si, Ge and their compounds, each taken as one site's barrier, it's 27 kJ/mol (30%) off, and orders only 16 of 21 clear pairs rightly, so it doesn't predict selectivities. Its 22 activation energies are 30 kJ/mol (51%) too low on average. No molecule tested an oxidation, fluoride's attack on Si, or any bond of Si or Ge but Si–O, and nothing tested HfO₂, ZrO₂, a low-k film or any III–V compound but AlN. For Si–N bonds, ωB97M-V's barriers are 38 kJ/mol (40%) too low on average against six etch rates of silicon nitride, and they wrongly make it faster than silica in dilute HF. In our own tests, three new searches in place of the one, with an earlier and less thorough way of following them up, moved 102 barriers by 4 kJ/mol (6%) on average, 13 of them by over 10, and by at most 26. Converging and vibrating the structures again in a triple-zeta basis on every atom moved 21 smaller cases' barriers by 1.2 kJ/mol (1.4%) on average, and by at most 4. The forces leave out the grid's response. Adding it, on a finer grid, moved 34 structures' free energies by 0.3 kJ/mol on average (0.4% of a typical barrier), and by at most 3.", "separate_reactants": {"about": "The zero of every level is the cluster alone at 1 mol/L, and the etchant together with its waters at 1 mol/L, each in the continuum. That leaves out the coming together of Cl⁻ and H₃O⁺ from a dilute bath, whose free energy is +22 kJ/mol by ωB97M-V at 1 mol/L, from three waters round each.", "cluster": {"centre": "Si2", "centre's_charge": 1.74, "centre's_neighbours": [{"atoms": "Si2–N5", "group": "NH(Si), which leaves", "length_ang": 1.733, "bond_order": 0.74, "charge": -1.2, "hydrogen_bonds_accepted": 0}, {"atoms": "Si2–N1", "group": "NH₂", "length_ang": 1.723, "bond_order": 0.79, "charge": -1.05, "hydrogen_bonds_accepted": 0, "angle_from_the_leaving_atom": 103}, {"atoms": "Si2–N3", "group": "NH₂", "length_ang": 1.719, "bond_order": 0.81, "charge": -1.06, "hydrogen_bonds_accepted": 0, "angle_from_the_leaving_atom": 121}, {"atoms": "Si2–N4", "group": "NH₂", "length_ang": 1.72, "bond_order": 0.81, "charge": -1.05, "hydrogen_bonds_accepted": 0, "angle_from_the_leaving_atom": 104}], "highest_filled_eV": -9.282, "lowest_empty_eV": 0.824}, "etchant_with_its_waters": {"molecules": "Cl⁻ + H₃O⁺ + 2 H₂O", "highest_filled_eV": -9.665}}, "mechanism": "associative: the centre takes a new group, and the bond breaks afterwards", "lowest_path_found": [{"point": "the reactants' complex", "molecules": "Si₂H₁₁N₄⁺ + Cl⁻ + 3 H₂O", "free_energy_at_25_C_kJ_per_mol": {"ωB97M-V": -33.4, "PBE0-D3(BJ)": -37.6, "r²SCAN-D4": -31.0, "LC-ωPBE-D3(BJ)": -35.9, "CCSD(T)": -35.3, "ωB97M-V in C-PCM": -38.2}, "energy_without_thermal_terms_by_ωB97M-V_kJ_per_mol": -92.5, "centre": "Si2", "centre's_charge": 1.78, "centre's_neighbours": [{"atoms": "Si2–N5", "group": "NH(Si), which leaves", "length_ang": 1.696, "bond_order": 0.83, "charge": -1.2, "hydrogen_bonds_accepted": 0}, {"atoms": "Si2–N1", "group": "NH₂", "length_ang": 1.716, "bond_order": 0.81, "charge": -1.02, "hydrogen_bonds_accepted": 1, "angle_from_the_leaving_atom": 115}, {"atoms": "Si2–N3", "group": "NH₂", "length_ang": 1.689, "bond_order": 0.88, "charge": -1.04, "hydrogen_bonds_accepted": 0, "angle_from_the_leaving_atom": 110}, {"atoms": "Si2–N4", "group": "NH₃", "length_ang": 1.837, "bond_order": 0.55, "charge": -0.8, "hydrogen_bonds_accepted": 0, "angle_from_the_leaving_atom": 104}]}, {"point": "saddle 1", "what": "Between the two ends of its descents, Si2–Cl7 forms.", "unstable_mode_per_cm": "102i", "that_mode_mostly_changes": ["Si2–Cl7"], "free_energy_at_25_C_kJ_per_mol": {"ωB97M-V": 31.2, "PBE0-D3(BJ)": 31.1, "r²SCAN-D4": 37.6, "LC-ωPBE-D3(BJ)": 31.0, "CCSD(T)": 32.2, "ωB97M-V in C-PCM": 30.6}, "energy_without_thermal_terms_by_ωB97M-V_kJ_per_mol": -33.9, "centre": "Si2", "centre's_charge": 1.68, "centre's_neighbours": [{"atoms": "Si2–N5", "group": "NH₂(Si), which leaves", "length_ang": 1.899, "bond_order": 0.51, "charge": -0.94, "hydrogen_bonds_accepted": 0}, {"atoms": "Si2–N1", "group": "NH₂", "length_ang": 1.733, "bond_order": 0.78, "charge": -1.0, "hydrogen_bonds_accepted": 1, "angle_from_the_leaving_atom": 97}, {"atoms": "Si2–N3", "group": "NH₂", "length_ang": 1.736, "bond_order": 0.78, "charge": -1.0, "hydrogen_bonds_accepted": 1, "angle_from_the_leaving_atom": 96}, {"atoms": "Si2–N4", "group": "NH₂", "length_ang": 1.716, "bond_order": 0.82, "charge": -1.03, "hydrogen_bonds_accepted": 0, "angle_from_the_leaving_atom": 96}, {"atoms": "Si2–Cl7", "group": "Cl", "length_ang": 2.746, "bond_order": 0.27, "charge": -0.77, "hydrogen_bonds_accepted": 0, "angle_from_the_leaving_atom": 179}]}, {"point": "intermediate 1", "what": "an adduct", "molecules": "Si₂H₁₁N₄Cl + 3 H₂O", "free_energy_at_25_C_kJ_per_mol": {"ωB97M-V": 24.9, "PBE0-D3(BJ)": 24.1, "r²SCAN-D4": 29.3, "LC-ωPBE-D3(BJ)": 22.1, "CCSD(T)": 23.3, "ωB97M-V in C-PCM": 27.5}, "energy_without_thermal_terms_by_ωB97M-V_kJ_per_mol": -42.4, "centre": "Si2", "centre's_charge": 1.62, "centre's_neighbours": [{"atoms": "Si2–N5", "group": "NH₂(Si), which leaves", "length_ang": 1.976, "bond_order": 0.44, "charge": -0.94, "hydrogen_bonds_accepted": 0}, {"atoms": "Si2–N1", "group": "NH₂", "length_ang": 1.749, "bond_order": 0.76, "charge": -1.0, "hydrogen_bonds_accepted": 1, "angle_from_the_leaving_atom": 91}, {"atoms": "Si2–N3", "group": "NH₂", "length_ang": 1.748, "bond_order": 0.76, "charge": -0.99, "hydrogen_bonds_accepted": 1, "angle_from_the_leaving_atom": 92}, {"atoms": "Si2–N4", "group": "NH₂", "length_ang": 1.726, "bond_order": 0.81, "charge": -1.03, "hydrogen_bonds_accepted": 0, "angle_from_the_leaving_atom": 91}, {"atoms": "Si2–Cl7", "group": "Cl", "length_ang": 2.414, "bond_order": 0.47, "charge": -0.63, "hydrogen_bonds_accepted": 0, "angle_from_the_leaving_atom": 179}]}, {"point": "saddle 2", "what": "Between the two ends of its descents, Si2–N5 breaks.", "unstable_mode_per_cm": "56i", "that_mode_mostly_changes": ["Si2–N5"], "free_energy_at_25_C_kJ_per_mol": {"ωB97M-V": 31.6, "PBE0-D3(BJ)": 32.8, "r²SCAN-D4": 38.4, "LC-ωPBE-D3(BJ)": 28.6, "CCSD(T)": 30.2, "ωB97M-V in C-PCM": 44.2}, "energy_without_thermal_terms_by_ωB97M-V_kJ_per_mol": -22.5, "centre": "Si2", "centre's_charge": 1.62, "centre's_neighbours": [{"atoms": "Si2–N5", "group": "NH₂(Si), which leaves", "length_ang": 2.789, "bond_order": 0.1, "charge": -1.01, "hydrogen_bonds_accepted": 0}, {"atoms": "Si2–N1", "group": "NH₂", "length_ang": 1.724, "bond_order": 0.8, "charge": -1.0, "hydrogen_bonds_accepted": 1, "angle_from_the_leaving_atom": 79}, {"atoms": "Si2–N3", "group": "NH₂", "length_ang": 1.73, "bond_order": 0.78, "charge": -1.0, "hydrogen_bonds_accepted": 1, "angle_from_the_leaving_atom": 79}, {"atoms": "Si2–N4", "group": "NH₂", "length_ang": 1.734, "bond_order": 0.77, "charge": -1.01, "hydrogen_bonds_accepted": 1, "angle_from_the_leaving_atom": 78}, {"atoms": "Si2–Cl7", "group": "Cl", "length_ang": 2.134, "bond_order": 0.78, "charge": -0.43, "hydrogen_bonds_accepted": 0, "angle_from_the_leaving_atom": 178}], "other_imaginary_modes_counted_as_real_per_cm": ["36i"]}, {"point": "the products' complex", "molecules": "SiH₈N₃OCl + SiH₅N + 2 H₂O", "free_energy_at_25_C_kJ_per_mol": {"ωB97M-V": -44.4, "PBE0-D3(BJ)": -42.2, "r²SCAN-D4": -40.7, "LC-ωPBE-D3(BJ)": -46.5, "CCSD(T)": -48.2, "ωB97M-V in C-PCM": -42.2}, "energy_without_thermal_terms_by_ωB97M-V_kJ_per_mol": -103.9, "centre": "Si2", "centre's_charge": 1.67, "centre's_neighbours": [{"atoms": "Si2–N5", "group": "NH₂(Si), which leaves", "length_ang": 4.003, "bond_order": 0, "charge": -1.02, "hydrogen_bonds_accepted": 1}, {"atoms": "Si2–N1", "group": "NH₂", "length_ang": 1.707, "bond_order": 0.84, "charge": -1.04, "hydrogen_bonds_accepted": 0}, {"atoms": "Si2–N3", "group": "NH₂", "length_ang": 1.746, "bond_order": 0.75, "charge": -1.01, "hydrogen_bonds_accepted": 1}, {"atoms": "Si2–N4", "group": "NH₃", "length_ang": 1.918, "bond_order": 0.47, "charge": -0.77, "hydrogen_bonds_accepted": 0}, {"atoms": "Si2–Cl7", "group": "Cl", "length_ang": 2.422, "bond_order": 0.47, "charge": -0.63, "hydrogen_bonds_accepted": 0}, {"atoms": "Si2–O10", "group": "OH", "length_ang": 1.678, "bond_order": 0.69, "charge": -0.89, "hydrogen_bonds_accepted": 1}]}], "another_path": {"mechanism": "direct: no adduct of the new group was found to lie on the path", "points": ["the reactants' complex", {"point": "saddle 3", "what": "Between the two ends of its descents, Si2–Cl7 forms and Si2–N5 breaks.", "unstable_mode_per_cm": "115i", "that_mode_mostly_changes": ["Si2–N5"], "free_energy_at_25_C_kJ_per_mol": {"ωB97M-V": 33.1, "PBE0-D3(BJ)": 36.2, "r²SCAN-D4": 39.9, "LC-ωPBE-D3(BJ)": 32.9, "CCSD(T)": 32.9, "ωB97M-V in C-PCM": 41.5}, "energy_without_thermal_terms_by_ωB97M-V_kJ_per_mol": -23.0, "centre": "Si2", "centre's_charge": 1.61, "centre's_neighbours": [{"atoms": "Si2–N5", "group": "NH₂(Si), which leaves", "length_ang": 2.604, "bond_order": 0.15, "charge": -0.99, "hydrogen_bonds_accepted": 0}, {"atoms": "Si2–N1", "group": "NH₂", "length_ang": 1.731, "bond_order": 0.79, "charge": -1.0, "hydrogen_bonds_accepted": 1, "angle_from_the_leaving_atom": 81}, {"atoms": "Si2–N3", "group": "NH₂", "length_ang": 1.737, "bond_order": 0.76, "charge": -1.0, "hydrogen_bonds_accepted": 1, "angle_from_the_leaving_atom": 82}, {"atoms": "Si2–N4", "group": "NH₂", "length_ang": 1.706, "bond_order": 0.86, "charge": -1.03, "hydrogen_bonds_accepted": 0, "angle_from_the_leaving_atom": 81}, {"atoms": "Si2–Cl7", "group": "Cl", "length_ang": 2.188, "bond_order": 0.7, "charge": -0.46, "hydrogen_bonds_accepted": 1, "angle_from_the_leaving_atom": 177}]}, "the products' complex"]}, "other_minima": [{"point": "intermediate 2", "what": "an adduct", "molecules": "Si₂H₁₅N₄O₂⁺ + Cl⁻ + H₂O", "free_energy_at_25_C_kJ_per_mol": {"ωB97M-V": -104.2, "PBE0-D3(BJ)": -98.5, "r²SCAN-D4": -101.6, "LC-ωPBE-D3(BJ)": -109.9, "CCSD(T)": -107.0, "ωB97M-V in C-PCM": -104.6}, "energy_without_thermal_terms_by_ωB97M-V_kJ_per_mol": -187.8, "centre": "Si2", "centre's_charge": 1.73, "centre's_neighbours": [{"atoms": "Si2–N5", "group": "NH(Si), which leaves", "length_ang": 1.791, "bond_order": 0.66, "charge": -1.19, "hydrogen_bonds_accepted": 0}, {"atoms": "Si2–N1", "group": "NH₃", "length_ang": 1.978, "bond_order": 0.44, "charge": -0.75, "hydrogen_bonds_accepted": 0, "angle_from_the_leaving_atom": 92}, {"atoms": "Si2–N3", "group": "NH₃", "length_ang": 1.974, "bond_order": 0.46, "charge": -0.76, "hydrogen_bonds_accepted": 0, "angle_from_the_leaving_atom": 90}, {"atoms": "Si2–N4", "group": "NH₃", "length_ang": 1.99, "bond_order": 0.42, "charge": -0.75, "hydrogen_bonds_accepted": 0, "angle_from_the_leaving_atom": 91}, {"atoms": "Si2–O8", "group": "OH", "length_ang": 1.763, "bond_order": 0.58, "charge": -0.9, "hydrogen_bonds_accepted": 1, "angle_from_the_leaving_atom": 173}, {"atoms": "Si2–O9", "group": "OH", "length_ang": 1.729, "bond_order": 0.61, "charge": -0.92, "hydrogen_bonds_accepted": 0, "angle_from_the_leaving_atom": 91}]}], "net_reaction": {"about": "That bond's reaction with the neutral reagent, between separate molecules in the continuum with no explicit water, each at 1 mol/L but for water, which is pure. Against eight measured equilibria, ωB97M-V's net reactions are 28 kJ/mol (109%) too favourable for the four in which HF replaces a borate's OH, and 6 (47%) off on average for the rest.", "smiles": "Cl + N[Si](N)(N)N[SiH3] >> N[SiH3] + N[Si](N)(N)Cl", "free_energy_at_25_C_kJ_per_mol": {"ωB97M-V": -45.1, "PBE0-D3(BJ)": -47.6, "r²SCAN-D4": -47.2, "LC-ωPBE-D3(BJ)": -43.2, "CCSD(T)": -42.3, "ωB97M-V in C-PCM": -42.7}, "energy_without_thermal_terms_by_ωB97M-V_kJ_per_mol": -38.0}, "other_saddles_or_held_points": {"about": "These are the structures' own B3LYP-D4 energies, with no thermal terms, above the reactants' complex. None is on the paths above.", "list": [{"between": ["intermediate 2", "an adduct"], "is_a_saddle": true, "energy_kJ_per_mol": 16.4, "changing_bonds_ang": ["Si–O 1.97", "N–H 1.30", "O–H 1.03", "O–H 1.21", "O–H 1.53"]}, {"between": ["the reactants' complex", "an adduct"], "is_a_saddle": true, "energy_kJ_per_mol": 57.4, "changing_bonds_ang": ["Si–O 1.92", "N–H 1.33", "O–H 1.11", "O–H 1.19", "O–H 1.34"]}, {"between": ["an adduct", "an adduct"], "is_a_saddle": true, "energy_kJ_per_mol": 79.5, "changing_bonds_ang": ["Si–Cl 2.78", "N–H 1.08"]}, {"between": ["the products' complex", "an adduct"], "is_a_saddle": true, "energy_kJ_per_mol": 93.5, "changing_bonds_ang": ["Si–N 2.73", "Si–Cl 2.46"]}]}, "starts_in_the_search": 9160, "series": ["Si–NHSiH₃, with NH₂ or OH on the centre, in which what changes is the number of OH groups on the centre", "Si–NHSiH₃, with NH₂ or F on the centre, in which what changes is the number of F groups on the centre", "Si–NHSiH₃, with NH₂ or H on the centre, in which what changes is the number of H groups on the centre", "Si–NHSiH₃, with NH₂ or CH₃ on the centre, in which what changes is the number of CH₃ groups on the centre", "Si–NHSiH₃, with NH₂ or SiH₃ on the centre, in which what changes is the number of SiH₃ groups on the centre", "Si–NHSiH₃, with NH₂ or OSiH₃ on the centre, in which what changes is the number of OSiH₃ groups on the centre", "Si(NH₂)–NHSiH₃, with NH₂ or NHSiH₃ on the centre, in which what changes is the number of NHSiH₃ groups on the centre", "Si(NH₂)₃ bound to N, in which what changes is the group that leaves", "Si(NH₂)₃ bound to SiH₃ through a bridge, in which what changes is the bridge", "Si(NH₂)₃–NHSiH₃ with each etchant"], "structures_ang": {"the separate cluster": ["N -0.501 1.489 0.628", "Si 0.413 0.029 0.599", "N 2.025 0.571 0.354", "N 0.536 -1.035 1.945", "N -0.399 -0.903 -0.616", "Si -1.293 -0.331 -1.976", "H -0.137 2.301 1.121", "H -1.515 1.454 0.710", "H 2.795 -0.093 0.399", "H 2.219 1.297 -0.332", "H -0.263 -1.604 2.216", "H 1.068 -0.753 2.766", "H -0.229 -1.908 -0.598", "H -1.598 -1.494 -2.849", "H -0.539 0.672 -2.774", "H -2.581 0.309 -1.592"], "the reactants' complex": ["N -0.205 -0.303 -1.442", "Si 0.936 -0.638 -0.204", "N 1.704 -2.135 -0.362", "N -0.134 -0.570 1.287", "N 2.091 0.578 0.048", "Si 3.769 0.617 -0.394", "Cl 0.032 2.590 1.873", "O -1.636 2.099 -0.762", "O -3.894 0.836 0.079", "O -2.699 -1.545 0.669", "H 0.179 -0.120 -2.370", "H -1.000 -0.939 -1.534", "H 1.282 -2.899 -0.885", "H 2.407 -2.467 0.295", "H 0.270 -1.080 2.082", "H -0.248 0.422 1.600", "H 1.733 1.420 0.518", "H 3.959 0.326 -1.838", "H 4.572 -0.374 0.368", "H 4.274 1.978 -0.095", "H -3.201 -0.716 0.458", "H -1.164 2.367 0.060", "H -1.132 1.304 -1.065", "H -4.514 0.811 -0.665", "H -3.110 1.349 -0.252", "H -1.095 -0.963 1.120", "H -3.174 -1.948 1.411"], "saddle 1": ["N 1.349 -0.867 0.279", "Si 0.860 0.591 -0.520", "N -0.300 0.387 -1.795", "N 1.886 1.961 -0.385", "N -0.384 1.163 0.796", "Si 0.245 1.778 2.386", "Cl 2.614 -0.260 -2.454", "O -1.518 -2.124 -2.189", "O -2.195 -0.877 1.526", "O -0.687 -2.816 0.365", "H 0.071 -2.171 0.352", "H 2.117 -1.345 -0.190", "H -1.120 0.995 -1.752", "H 0.103 0.440 -2.730", "H 1.462 2.887 -0.330", "H 2.702 1.988 -0.991", "H -0.970 1.904 0.382", "H -0.887 1.716 3.334", "H 0.695 3.166 2.182", "H 1.339 0.882 2.802", "H -1.069 0.387 0.995", "H -1.067 -1.247 -2.044", "H -1.030 -2.538 -2.917", "H -3.043 -0.813 1.063", "H -1.739 -1.665 1.128", "H -1.029 -2.757 -0.557", "H 1.596 -0.764 1.265"], "intermediate 1": ["N 1.593 -1.010 0.239", "Si 1.011 0.465 -0.501", "N -0.458 0.324 -1.437", "N 1.876 1.957 -0.439", "N 0.011 0.925 1.141", "Si -0.759 2.552 1.280", "Cl 2.196 -0.109 -2.524", "O -1.316 -2.237 -2.180", "O -2.045 -1.048 1.480", "O -0.445 -2.950 0.359", "H 2.363 -1.460 -0.252", "H 1.834 -0.951 1.229", "H -1.312 0.722 -1.046", "H -0.371 0.640 -2.401", "H 2.107 2.377 0.459", "H 2.634 2.102 -1.100", "H -0.724 0.193 1.287", "H -1.791 2.458 2.336", "H -1.374 2.883 -0.019", "H 0.290 3.516 1.663", "H 0.644 0.803 1.943", "H -0.973 -1.333 -1.925", "H -0.740 -2.529 -2.902", "H -2.236 -1.261 2.406", "H -1.529 -1.823 1.135", "H -0.801 -2.900 -0.557", "H 0.315 -2.306 0.327"], "saddle 2": ["N 0.488 -0.046 1.938", "Si -0.101 1.166 0.862", "N -1.277 0.659 -0.301", "N 1.039 2.337 0.282", "N 1.474 -0.358 -0.864", "Si 1.054 -2.023 -1.170", "Cl -1.353 2.279 2.184", "O -2.774 -1.705 0.082", "O 0.918 2.471 -2.548", "O -1.383 -2.163 2.477", "H 0.642 0.280 2.893", "H 1.304 -0.577 1.641", "H -2.092 1.272 -0.355", "H -0.931 0.513 -1.249", "H 2.024 2.105 0.420", "H 0.888 3.294 0.605", "H 1.420 0.259 -1.679", "H 1.014 -2.733 0.130", "H 2.009 -2.738 -2.061", "H -0.282 -2.041 -1.808", "H 2.397 -0.218 -0.445", "H -2.213 -0.895 -0.057", "H -2.510 -2.311 -0.626", "H 0.929 2.459 -1.555", "H -0.004 2.286 -2.780", "H -0.735 -1.436 2.312", "H -1.944 -2.135 1.671"], "the products' complex": ["N -1.193 -1.048 1.663", "Si 0.202 -1.182 0.688", "N 0.189 -1.355 -1.050", "N 0.408 0.721 0.553", "N -1.981 1.809 -0.833", "Si -3.045 2.626 0.276", "Cl 0.071 -3.592 0.886", "O 3.831 0.010 0.060", "O 2.694 -1.034 -2.278", "O 1.712 -1.267 1.416", "H -1.670 -0.166 1.831", "H -1.740 -1.853 1.948", "H -0.144 -2.253 -1.398", "H -0.293 -0.612 -1.560", "H 1.253 0.973 0.031", "H 0.499 1.162 1.474", "H -0.402 1.177 0.072", "H -2.338 3.835 0.763", "H -4.352 3.046 -0.301", "H -3.314 1.700 1.404", "H -1.609 2.373 -1.600", "H 3.547 -0.313 -0.825", "H 3.170 -0.404 0.653", "H 1.815 -1.199 -1.832", "H 3.042 -1.916 -2.478", "H 1.972 -2.167 1.661", "H -2.325 0.929 -1.224"], "saddle 3": ["N 1.071 -1.085 1.118", "Si 1.287 0.168 -0.057", "N 0.016 0.191 -1.240", "N 2.059 1.658 0.250", "N -0.561 1.298 1.389", "Si -1.166 2.853 0.846", "Cl 2.897 -0.802 -1.178", "O -2.461 -0.701 -0.343", "O 0.618 -3.168 -2.311", "O -0.807 -2.952 0.069", "H 0.613 -0.840 1.994", "H 1.909 -1.627 1.327", "H -0.124 1.102 -1.681", "H 0.129 -0.498 -1.985", "H 3.040 1.759 0.002", "H 1.824 2.226 1.058", "H -1.267 0.558 1.351", "H -0.131 3.863 1.167", "H -2.441 3.242 1.504", "H -1.392 2.793 -0.615", "H -0.204 1.324 2.349", "H -1.608 -0.323 -0.700", "H -3.097 -0.628 -1.070", "H 0.081 -3.114 -1.484", "H 1.389 -2.608 -2.125", "H -1.547 -2.333 -0.111", "H -0.127 -2.355 0.476"], "intermediate 2": ["N 0.073 -1.542 -0.683", "Si 0.169 0.371 -0.190", "N -0.022 -0.085 1.721", "N 0.343 2.262 0.404", "N -1.609 0.551 -0.318", "Si -2.493 0.887 -1.745", "Cl -0.083 -3.334 2.082", "O 1.887 0.143 0.130", "O 0.367 0.849 -1.840", "O 2.818 -2.115 1.411", "H -0.706 -1.702 -1.325", "H -0.059 -2.196 0.109", "H -0.149 -1.098 1.907", "H 0.818 0.184 2.242", "H -0.316 2.531 1.140", "H 1.283 2.498 0.735", "H 1.095 0.445 -2.330", "H -2.313 -0.125 -2.826", "H -3.941 0.880 -1.386", "H -2.212 2.215 -2.362", "H 0.146 2.876 -0.391", "H 2.466 0.388 -0.605", "H 1.980 -2.563 1.656", "H 2.521 -1.301 0.938", "H -0.809 0.388 2.174", "H 0.925 -1.850 -1.160", "H -2.182 0.443 0.515"]}, "run_times": ["search by a learned potential (OrbMol-v2) plus a model of solvation (27 atoms): 900 s on 32 vCPUs (AMD EPYC).", "convergence of saddles, with the descents to their ends, by B3LYP-D4 in C-PCM water, in PySCF, 7 runs (27 atoms): 389 to 842 s each on 8 vCPUs (AMD EPYC, Intel Xeon).", "relaxation of the lowest candidates by B3LYP-D4 in C-PCM water, in PySCF, 5 runs (27 atoms): 343 to 544 s each on 8 vCPUs (AMD EPYC, Intel Xeon).", "vibrations by B3LYP-D4 in C-PCM water, in PySCF, 8 runs (16 to 27 atoms): 174 to 1,046 s each on 16 vCPUs (AMD EPYC, Intel Xeon).", "def2-TZVPD single points in PySCF, in four functionals in SMD water, and in ωB97M-V also in C-PCM and a vacuum, 14 runs (2 to 27 atoms): 9 to 931 s each on 4 vCPUs (AMD EPYC, Intel Xeon).", "search by a learned potential (OrbMol-v2) plus a model of solvation, 3 runs (11 to 16 atoms): 23 to 227 s each on 16 vCPUs (AMD EPYC).", "relaxation of the lowest candidates by B3LYP-D4 in C-PCM water, in PySCF, 5 runs (2 to 16 atoms): 16 to 324 s each on 4 vCPUs (AMD EPYC, Intel Xeon).", "vibrations by B3LYP-D4 in C-PCM water, in PySCF, 4 runs (2 to 11 atoms): 7 to 186 s each on 4 vCPUs (AMD EPYC).", "search by a learned potential (OrbMol-v2) plus a model of solvation, 2 runs (2 to 7 atoms): 9 to 22 s each on 4 vCPUs (AMD EPYC)."]}